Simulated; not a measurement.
{"formula": "Mg2Te3", "space_group": "C2/c", "property": "relaxed structure and formation energy", "method": {"name": "r²SCAN+rVV10", "program": "dft"}, "notes": ["The values with spin–orbit coupling rest on a further run, with no atom moved. All the others leave it out.", "The hull is built from a list of measured and predicted phases of these elements, in the same method. Most of those were relaxed by a learned potential and then loosely by DFT, which in a few left the potential's cell as it was.", "A label such as Te1 counts that element's sites, in the structure's order.", "The formation energy is relative to hcp Mg and trigonal Te.", "Our list of phases has no other structure of this formula, so none was compared.", "The gap in r²SCAN+rVV10 is typically 20 to 30% too narrow, by our tests."], "structure": {"cell": {"a": 11.907, "b": 6.109, "c": 8.158, "beta": 103.43}, "sites": [["Mg", "8f", 0.12, 0.1897, 0.1001], ["Te", "4e", 0, 0.8727, 0.25], ["Te", "8f", 0.1818, 0.4246, 0.4144]], "relaxed_in": "r²SCAN+rVV10", "before_relaxation": {"source": "a calculated one from the Open Quantum Materials Database", "space_group": "C2/c", "cell": {"a": 11.644, "b": 6.18, "c": 8.307, "beta": 103.86}, "sites": [["Mg", "8f", 0.1199, 0.1905, 0.1025], ["Te", "4e", 0, 0.8687, 0.25], ["Te", "8f", 0.1778, 0.4249, 0.4151]]}}, "values": {"formation_energy_eV_per_atom": -0.757, "energy_above_hull_meV_per_atom": 84, "cohesive_energy_eV_per_atom": 2.99, "band_gap_eV": 1.6, "gap_is_direct": false, "least_direct_gap_eV": 1.85, "density_g_per_cm3": 4.96, "volume_Å3_per_atom": 28.86, "magnetic_order": "none", "formation_energy_with_spin_orbit_eV_per_atom": -0.749, "band_gap_with_spin_orbit_eV": 1.55, "least_direct_gap_with_spin_orbit_eV": 1.73, "dimensions_of_bonding": 3, "is_polar": false, "nearest_neighbours_Å": {"Te–Te": 2.84, "Mg–Te": 2.85}, "neighbours": {"Mg": "5 Te at 2.85 to 2.98 Å [MgTe₅ square pyramid]", "Te1": "4 Mg (2 at 2.85 and 2 at 2.91 Å)", "Te2": "1 Te at 2.84 Å and 3 Mg (1 at 2.88, 1 at 2.89 and 1 at 2.98 Å)"}, "shortest_distances_of_other_pairs_Å": {"Mg–Mg": 3.75}, "lowest_mixture_of_other_formulas": [{"formula": "MgTe2", "space_group": "Pa-3", "share_of_atoms": 0.6, "formation_energy_eV_per_atom": -0.716, "structure_is_from": "the Materials Project"}, {"formula": "MgTe", "space_group": "P6_3mc", "share_of_atoms": 0.4, "formation_energy_eV_per_atom": -1.029, "structure_is_from": "the Materials Project"}], "energy_above_that_mixture_meV_per_atom": 84}, "notes_on_the_results": {"notes": ["DFT reaches this structure both by itself and after a learned potential has taken the relaxation's first steps. No distortion of lower symmetry was looked for, except any that an order of spins or orbitals brings, so the crystal may be unstable against one.", "Through its 5 Te, Mg shares edges with 2 Mg, and corners with 8 Mg (Mg–Te–Mg 94 to 165°).", "No moments survive from a start with parallel spins.", "The band gap is indirect, from the zone-boundary point k = (0.5, 0.5, 0) to a point near k = (0, 0.27, 0). The least direct gap lies at a point near k = (0.03, 0.27, −0.02). Here k is in the reciprocal axes of the conventional cell."], "on_the_method": {"known_error": "On compounds with a large volume per atom in our tests, it missed measured formation enthalpies by 0.06 eV per atom and volumes by 1.7% on average. Its competing phases and elements may have used any of our builds. Put on one zero, their energies agreed within 0.13 meV per atom in nine of ten, but about one magnetic run in fifty ended in another state."}}, "run_times": {"relaxation_and_ground_state": ["The learned potential PET-MAD, first guess at the structure, which DFT may not use (10 atoms): 11 s on 4 vCPUs (Intel Xeon).", "r²SCAN+rVV10 single point, 3 runs (10 atoms): from 9 s (30 k-points) to 14 s (30 k-points, spin-polarised) on 4 vCPUs (AMD EPYC), summing to 33 s.", "r²SCAN+rVV10 single point (10 atoms, 144 k-points): 7 s on 16 vCPUs (AMD EPYC).", "r²SCAN+rVV10 relaxation, 3 runs (10 atoms): from 8 s (30 k-points, 6 steps) to 11 s (36 k-points, 8 steps) on 16 vCPUs (AMD EPYC), summing to 29 s.", "r²SCAN+rVV10 single point with band energies, 3 runs (10 atoms, 30 k-points): from 8 s (bands at 55 k-points) to 11 s (bands at 88 k-points) on 16 vCPUs (AMD EPYC), summing to 29 s.", "r²SCAN+rVV10 single point with band energies (10 atoms, 30 k-points, bands at 9 k-points): 10 s on 4 vCPUs (AMD EPYC).", "r²SCAN+rVV10+SOC single point with band energies (10 atoms, 30 k-points, bands at 14 k-points): 9 s on 16 vCPUs (AMD EPYC).", "Together these used 23 vCPU-minutes."]}}